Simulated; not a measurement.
{"formula": "Sr3Rh2", "space_group": "Cmmm", "property": "magnetic moments under pressure", "method": {"name": "r²SCAN, from cells of slightly less and more volume with the shape and atoms relaxed, at 0 K", "program": "dft", "known_error": "In our tests of r²SCAN on three strongly magnetic metals, the net moment's fall with pressure was within 12% of the measured one in two of them, but three times too small in YFe₂, and in 29 crystals whose d ln m/d ln V was 1 or more, another meta-GGA found no magnetic order in half, and typically differed by a factor of two in the rest."}, "caution": "The crystal's structure or ground state is in some doubt; see the notes after the results.", "values": {"log_moment_slope_with_log_volume": -0.32, "hydrostatic_bulk_modulus_GPa": 32.1}, "structure": {"cell": {"a": 4.528, "b": 15.235, "c": 4.704}, "sites": [["Sr", "2a", 0, 0, 0], ["Sr", "4j", 0, 0.3442, 0.5], ["Rh", "4i", 0, 0.2191, 0]], "relaxed_in": "r²SCAN", "starting_structure": "a calculated one from the Alexandria database"}, "ground_state": {"method": "r²SCAN", "program": "dft", "energy_above_hull_meV_per_atom": 32, "magnetic_order": "ferromagnetic"}, "notes_on_the_results": {"notes": ["With 2% less and more volume (steps of 0.02 in ln V), and the shape and atoms relaxed, in the same magnetic order, the pressure changes by +0.67 and −0.62 GPa, which is a bulk modulus of 32.1 GPa. Each 1% of volume changes a by 0.14%, b by 0.59% and c by 0.27%.", "The integral of the spin density's size, which is 0.26 μB per atom, changes by +0.62% when squeezed and by −0.65% when stretched, so d ln m/d ln V is −0.32. The net moment changes by +0.004 and −0.003 μB per formula unit.", "The remaining notes are on the crystal's structure and ground state.", "DFT often gives a metal weak moments that the real one lacks, so this one's may not be real."]}, "run_times": {"this_property": ["r²SCAN relaxation in a fixed cell, 6 runs (5 atoms, 576 k-points, spin-polarised): from 17 s (1 step) to 31 s (3 steps) on 16 vCPUs (AMD EPYC), summing to 2.5 min."]}}